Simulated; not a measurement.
{"formula": "La3Ni3Si", "space_group": "C2/m", "property": "electric field gradients and quadrupole couplings", "method": {"name": "r²SCAN", "program": "our DFT code", "known_error": "In our tests on 74 crystals, 83 quadrupole couplings of various elements lay typically 10% from the measured ones, and within 25% four times in five, though small ones can be far off."}, "notes": ["The gradients are for atoms at rest. Vzz is the tensor's principal value of largest size. A coupling is the size of eQVzz/h, for the isotope's tabulated quadrupole moment Q (Stone, IAEA, INDC(NDS)-0833, 2021). A site's number counts its element's sites in the structure's order."], "caution": "Some of these results are doubtful; see the notes after them.", "structure": {"cell": {"a": 11.354, "b": 3.981, "c": 14.548, "beta": 110.71}, "sites": [["La", "4i", 0.0261, 0, 0.3855], ["La", "4i", 0.0941, 0, 0.9212], ["La", "4i", 0.2387, 0, 0.2242], ["Ni", "4i", 0.2989, 0, 0.4672], ["Ni", "4i", 0.3991, 0, 0.9251], ["Ni", "4i", 0.4456, 0, 0.7603], ["Si", "4i", 0.2542, 0, 0.6114]], "relaxed_in": "r²SCAN", "starting_structure": "a calculated one from the Alexandria database"}, "values": {"sites": {"La1": {"Vzz_1e21_V_per_m2": -11.6, "asymmetry": 0.6, "Vzz_axis": "towards a neighbouring Ni", "isotope": "139La", "quadrupole_coupling_size_MHz": 57.6, "highest_NQR_line_MHz": 11.9}, "La2": {"Vzz_1e21_V_per_m2": 4.46, "asymmetry": 0.09, "Vzz_axis": "at 63° to its shortest bond (to Ni)", "isotope": "139La", "quadrupole_coupling_size_MHz": 22.2, "highest_NQR_line_MHz": 4.76}, "La3": {"Vzz_1e21_V_per_m2": 10.6, "asymmetry": 0.12, "Vzz_axis": "at 46° to its shortest bond (to Ni)", "isotope": "139La", "quadrupole_coupling_size_MHz": 52.7, "highest_NQR_line_MHz": 11.3}, "Ni1": {"Vzz_1e21_V_per_m2": 4.05, "asymmetry": 0.7, "isotope": "61Ni", "quadrupole_coupling_size_MHz": 15.8, "highest_NQR_line_MHz": 8.54}, "Ni2": {"Vzz_1e21_V_per_m2": 5.05, "asymmetry": 0.09, "isotope": "61Ni", "quadrupole_coupling_size_MHz": 19.8, "highest_NQR_line_MHz": 9.9}, "Ni3": {"Vzz_1e21_V_per_m2": 5.39, "asymmetry": 0.56, "isotope": "61Ni", "quadrupole_coupling_size_MHz": 21.1, "highest_NQR_line_MHz": 11.1}, "Si": {"Vzz_1e21_V_per_m2": 1.66, "asymmetry": 0.46}}}, "ground_state": {"method": "r²SCAN", "program": "our DFT code", "energy_above_hull_meV_per_atom": 44, "magnetic_order": "none"}, "notes_on_the_results": {"notes": ["The gradient at Ni1, Ni2 and Ni3 is less sure than the known error says. In our repeats of gradients over 0.3 × 10²¹ V/m² that passed our other checks, our DFT code's and VASP's sizes differed by over a quarter at 17 of 48 sites of Ni and 12 of 44 of Ir, against 4% of all others.", "At Ni1, Ni2, Ni3 and Si, a coarser mesh of k-points may change the gradient by up to a quarter, or by 0.04 × 10²¹ V/m² where it is small."]}, "run_times": {"this_property": ["Our DFT code, r²SCAN single point with electric field gradients, 2 runs (14 atoms): 34 s (400 k-points) and 62 s (735 k-points) on 16 vCPUs (AMD EPYC)."]}}